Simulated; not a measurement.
{"material": "amorphous SiO₂/largely crystalline HfO₂ with an oxide layer of 75% V and 25% Be", "family": "dipole layers between amorphous silica and largely crystalline hafnia", "design": {"dopant": "Be", "codopant": "V", "share": 75}, "added_cations_1e14_per_cm2": {"Be": 1.81, "V": 5.44}, "method": "Learned potentials made this structure. NEP89 quenched the two films, and PET-MAD relaxed them, and then, with every mass set to 25 u, melted the middle of the stack at 5000 K, held it at 3200 K for 4.5 ps, cooled it to 1400 K in 9 ps and then to 100 K, and relaxed it. r²SCAN at 500 eV (PAW, Γ point, dipole correction) then relaxed it for up to 12 steps, towards 0.12 eV/Å. Atoms tagged 0 stayed where the potentials put them, and those tagged 2 moved as one body. The undoped stacks' and crystalline oxides' values were calculated beforehand in the DFT code, with the same PAW files. A threshold shift is the vacuum step of a blank, which is the same stack with a layer of HfO₂, less this stack's.", "check_against_measurements": "This method missed its check: for six elements, differences between mean shifts were 0.32 V off, where 0.25 was allowed and predicting no change gives 0.44. That supports a large change's direction, and not its size. The other quantities are unchecked. No measured shift was compared for Be. No measured shift was compared for V.", "limits": "There is no silicon channel, gate metal or fixed charge, and the layer was put at the interface by hand. The potentials have no explicit long-range electrostatics. PET-MAD's energies favour large dipoles more than r²SCAN's do, so it probably exaggerates differences between layers. The slab's free faces can set its gap. The melt's height is fixed by an assumed volume for each oxide, which the added thickness mostly repeats.", "note": "This is one small glass. Its step scatters from glass to glass by 0.6 to 1.2 V, depending on the layer, so only the mean of many is a prediction. A state's shares are as the DFT code divides it among the atoms, and another division would give other shares.", "zero_of_the_shifts": "The blank only adds HfO₂ to HfO₂, which should shift nothing, yet its vacuum step lies 0.26 ± 0.05 V from that of the stack with no layer, for an unknown cause. So the zero of these shifts is unsure by about that much, and those from the blank were mostly more negative than the measured ones.", "threshold_shift_of_all_cells_V": {"mean": 0.0, "standard_error": 0.072, "cells": 127, "mean_from_the_stack_with_no_layer": 0.265}, "r2SCAN": {"vacuum_step_hafnia_less_silica_eV": -1.746, "slab_gap_eV": 2.102, "highest_filled_state_shares": {"O": 0.95, "Si": 0.04, "Hf": 0.0, "V": 0.0, "Be": 0.01}, "lowest_empty_state_shares": {"O": 0.26, "Si": 0.0, "Hf": 0.04, "V": 0.69, "Be": 0.0}, "threshold_shift_V": 0.777, "largest_force_left_eV_per_angstrom": 0.1, "dopants": {"Be": {"effective_coordination_number": 2.83, "oxygen_bond_angstrom": 1.536, "share_of_its_oxygens_on_Si": 0.33, "share_of_its_oxygens_on_Hf": 0.33}, "V": {"effective_coordination_number": 3.6, "oxygen_bond_angstrom": 1.707, "share_of_its_oxygens_on_Si": 0.08, "share_of_its_oxygens_on_Hf": 0.67}}, "Si_O_Si_bridges": 45, "oxygens_on_one_Si": 6, "O_O_bonds": 0}, "structure_from_the_learned_potentials": {"cell_angstrom": [10.5, 10.5, 30.0], "elements": "O O O Si O O Si O O Si Si Si O O Si Si O Si O Si O Si Si Si O O Si O Si O O O Si Si O O Si O O Si O O Si O O O O O O O O O O Si O Si Si O O Si O O O O O O O O Si O O O O Hf Hf O O O O O O O O Hf Hf O O Hf O O O Hf O O O O Hf Hf O O O O Hf O Hf O O O Hf O Hf Hf O O O O O Hf Hf Hf O O O Hf Hf O O Hf O Hf O O O Hf O Hf O O O O Hf O Hf O V V O Be O O O Be O V O O O O O O O V O O O V O O V", "tags": "0110111100111100010000100000110111010111101111010000110011100111100010102121122122212112121111111122221112222122121112211221221112222211211222111111111111111111111111111", "positions_angstrom": [[9.99, 1.163, 5.597], [7.692, 0.321, 12.278], [4.958, 8.716, 14.85], [6.334, 0.602, 7.387], [10.253, 8.419, 9.557], [8.588, 1.956, 18.329], [0.175, 3.096, 12.064], [0.099, 7.385, 11.894], [8.33, 4.993, 8.09], [7.31, 4.896, 9.354], [9.613, 2.531, 9.445], [5.838, 9.432, 9.516], [10.209, 9.964, 11.722], [0.328, 2.991, 10.448], [10.016, 8.405, 7.978], [2.273, 7.023, 7.207], [2.165, 5.665, 6.309], [6.28, 7.114, 11.232], [5.89, 4.426, 8.673], [10.462, 2.546, 6.386], [2.137, 4.033, 8.378], [7.879, 7.685, 6.164], [3.802, 5.515, 11.948], [8.198, 4.75, 6.473], [9.816, 9.944, 7.477], [5.176, 10.099, 6.835], [4.969, 8.501, 7.057], [7.59, 0.715, 6.368], [5.029, 3.14, 13.73], [7.223, 5.967, 10.54], [8.616, 7.689, 7.601], [4.567, 4.364, 12.776], [0.624, 5.875, 11.755], [0.419, 8.718, 10.994], [2.608, 6.528, 8.732], [8.269, 3.505, 9.824], [9.007, 10.452, 6.152], [3.281, 4.692, 10.609], [3.96, 6.672, 13.497], [9.097, 0.672, 11.627], [2.673, 0.687, 11.729], [3.49, 7.952, 6.612], [4.882, 8.002, 13.384], [3.457, 4.661, 17.243], [9.131, 1.094, 10.042], [6.434, 2.583, 13.258], [8.546, 9.016, 5.4], [10.298, 4.657, 12.441], [6.987, 0.029, 8.752], [0.841, 7.789, 7.256], [8.214, 6.169, 5.63], [1.482, 3.083, 6.026], [4.146, 9.098, 12.459], [2.48, 1.458, 13.13], [6.249, 7.796, 6.319], [5.566, 3.624, 7.274], [2.235, 5.163, 9.5], [4.753, 6.586, 11.103], [2.052, 8.909, 10.792], [2.477, 4.132, 6.794], [10.492, 2.224, 7.969], [9.625, 1.968, 12.513], [6.687, 8.51, 10.52], [4.537, 10.183, 10.174], [2.149, 5.82, 12.457], [5.664, 2.043, 7.587], [4.088, 3.887, 6.646], [4.992, 8.235, 8.646], [3.344, 9.812, 11.243], [6.736, 4.058, 6.226], [0.823, 5.56, 10.196], [9.41, 3.754, 6.043], [3.602, 0.462, 22.586], [8.77, 0.536, 20.41], [2.19, 5.718, 23.071], [3.169, 6.967, 15.852], [10.366, 9.674, 20.8], [8.811, 2.22, 24.551], [8.812, 9.216, 24.552], [2.246, 5.761, 20.868], [1.075, 0.469, 22.786], [6.326, 3.97, 22.786], [0.753, 9.219, 24.598], [4.182, 2.707, 16.919], [10.106, 0.468, 24.178], [4.661, 5.491, 20.231], [10.013, 5.896, 20.556], [2.191, 9.218, 23.071], [3.922, 1.933, 13.636], [8.812, 5.72, 24.553], [10.324, 3.333, 16.221], [6.332, 5.938, 19.257], [7.875, 2.337, 20.957], [1.93, 0.792, 18.535], [7.463, 5.627, 20.988], [6.21, 2.041, 17.133], [3.594, 7.382, 20.488], [1.925, 0.249, 16.238], [8.854, 7.463, 22.594], [3.561, 9.216, 24.544], [8.854, 0.464, 22.595], [0.752, 2.219, 24.599], [0.929, 5.804, 19.126], [2.533, 9.102, 20.851], [8.692, 4.165, 20.488], [6.327, 0.471, 22.786], [3.601, 3.966, 22.588], [1.073, 3.968, 22.783], [4.854, 7.468, 24.173], [2.757, 6.919, 18.625], [7.442, 9.219, 23.079], [2.189, 2.219, 23.07], [6.451, 0.43, 14.691], [6.0, 2.219, 24.599], [4.512, 2.898, 18.947], [0.137, 7.786, 18.876], [9.78, 4.202, 18.678], [4.854, 0.467, 24.171], [10.106, 3.968, 24.177], [0.389, 2.224, 18.095], [10.446, 1.68, 20.04], [1.076, 7.468, 22.785], [6.327, 7.47, 22.788], [3.327, 3.806, 20.272], [4.854, 3.968, 24.172], [6.001, 5.718, 24.6], [5.341, 7.992, 19.74], [6.821, 9.137, 18.935], [1.72, 3.857, 19.035], [7.441, 2.22, 23.078], [3.559, 2.216, 24.541], [3.561, 5.72, 24.543], [0.754, 5.717, 24.598], [10.106, 7.468, 24.177], [0.395, 5.9, 17.092], [9.322, 7.897, 20.437], [3.603, 7.464, 22.586], [6.27, 9.511, 17.062], [7.706, 9.228, 20.945], [8.851, 3.967, 22.595], [7.441, 5.719, 23.08], [6.001, 9.221, 24.599], [1.589, 0.367, 20.413], [6.664, 0.645, 19.445], [3.749, 6.283, 17.262], [9.62, 4.796, 16.964], [4.919, 3.537, 15.314], [6.95, 1.179, 13.269], [0.001, 0.538, 16.951], [1.391, 8.945, 16.804], [0.954, 7.098, 14.446], [1.295, 3.49, 15.692], [2.085, 2.411, 16.523], [10.258, 9.078, 17.482], [8.185, 5.351, 16.553], [7.088, 4.031, 19.053], [1.85, 0.512, 14.298], [5.424, 6.466, 17.487], [2.44, 2.126, 21.008], [1.562, 2.767, 12.847], [8.853, 9.724, 18.732], [6.946, 2.211, 18.6], [4.043, 0.594, 16.335], [9.331, 8.405, 16.427], [7.822, 7.34, 19.052], [2.251, 6.218, 14.405], [1.914, 4.641, 14.929], [6.338, 7.503, 12.828], [5.462, 10.136, 15.707]]}, "structure_after_r2SCAN": {"cell_angstrom": [10.5, 10.5, 30.0], "elements": "O O O Si O O Si O O Si Si Si O O Si Si O Si O Si O Si Si Si O O Si O Si O O O Si Si O O Si O O Si O O Si O O O O O O O O O O Si O Si Si O O Si O O O O O O O O Si O O O O Hf Hf O O O O O O O O Hf Hf O O Hf O O O Hf O O O O Hf Hf O O O O Hf O Hf O O O Hf O Hf Hf O O O O O Hf Hf Hf O O O Hf Hf O O Hf O Hf O O O Hf O Hf O O O O Hf O Hf O V V O Be O O O Be O V O O O O O O O V O O O V O O V", "tags": "0110111100111100010000100000110111010111101111010000110011100111100010102121122122212112121111111122221112222122121112211221221112222211211222111111111111111111111111111", "positions_angstrom": [[9.99, 1.163, 5.597], [7.848, 0.409, 12.37], [5.433, 9.039, 14.877], [6.334, 0.602, 7.387], [10.32, 8.415, 9.569], [9.093, 2.339, 18.564], [0.355, 3.139, 12.089], [0.259, 7.41, 11.963], [8.33, 4.993, 8.09], [7.31, 4.896, 9.354], [9.655, 2.559, 9.47], [5.852, 9.432, 9.506], [10.316, 9.964, 11.741], [0.376, 3.058, 10.462], [10.016, 8.405, 7.978], [2.273, 7.023, 7.207], [2.165, 5.665, 6.309], [6.359, 7.148, 11.255], [5.89, 4.426, 8.673], [10.462, 2.546, 6.386], [2.137, 4.033, 8.378], [7.879, 7.685, 6.164], [3.911, 5.463, 11.845], [8.198, 4.75, 6.473], [9.816, 9.944, 7.477], [5.176, 10.099, 6.835], [4.969, 8.501, 7.057], [7.59, 0.715, 6.368], [5.27, 3.272, 13.725], [7.232, 5.958, 10.549], [8.616, 7.689, 7.601], [4.744, 4.508, 12.804], [0.854, 5.926, 11.873], [0.518, 8.72, 11.004], [2.608, 6.528, 8.732], [8.295, 3.512, 9.826], [9.007, 10.452, 6.152], [3.395, 4.648, 10.546], [4.283, 6.905, 13.816], [9.249, 0.702, 11.677], [2.772, 0.674, 11.865], [3.49, 7.952, 6.612], [5.168, 8.196, 13.487], [4.045, 4.97, 17.375], [9.226, 1.122, 10.097], [6.685, 2.769, 13.228], [8.546, 9.016, 5.4], [10.543, 4.696, 12.553], [6.987, 0.029, 8.752], [0.841, 7.789, 7.256], [8.214, 6.169, 5.63], [1.482, 3.083, 6.026], [4.298, 9.164, 12.539], [2.712, 1.573, 13.194], [6.249, 7.796, 6.319], [5.566, 3.624, 7.274], [2.286, 5.156, 9.495], [4.806, 6.658, 11.186], [2.155, 8.924, 10.846], [2.477, 4.132, 6.794], [10.492, 2.224, 7.969], [9.838, 1.983, 12.559], [6.732, 8.512, 10.479], [4.585, 10.182, 10.211], [2.426, 5.954, 12.51], [5.664, 2.043, 7.587], [4.088, 3.887, 6.646], [4.992, 8.235, 8.646], [3.438, 9.82, 11.325], [6.736, 4.058, 6.226], [0.964, 5.572, 10.313], [9.41, 3.754, 6.043], [4.179, 0.875, 22.789], [9.315, 0.939, 20.603], [2.767, 6.132, 23.274], [3.505, 7.251, 16.09], [10.907, 10.062, 20.983], [9.388, 2.633, 24.753], [9.389, 9.629, 24.754], [2.791, 6.159, 21.079], [1.652, 0.882, 22.988], [6.903, 4.383, 22.989], [1.33, 9.633, 24.8], [4.689, 3.017, 17.076], [10.683, 0.881, 24.38], [5.218, 5.885, 20.428], [10.556, 6.275, 20.784], [2.768, 9.631, 23.274], [4.194, 2.059, 13.559], [9.388, 6.133, 24.756], [10.819, 3.672, 16.47], [6.861, 6.341, 19.416], [8.415, 2.737, 21.162], [2.495, 1.168, 18.747], [8.002, 6.053, 21.179], [6.751, 2.504, 17.307], [4.138, 7.775, 20.683], [2.414, 0.579, 16.439], [9.431, 7.876, 22.796], [4.138, 9.629, 24.747], [9.431, 0.877, 22.797], [1.329, 2.632, 24.801], [1.458, 6.179, 19.34], [3.091, 9.497, 21.049], [9.218, 4.577, 20.696], [6.904, 0.884, 22.988], [4.178, 4.379, 22.79], [1.65, 4.382, 22.986], [5.431, 7.882, 24.375], [3.298, 7.243, 18.828], [8.019, 9.633, 23.281], [2.766, 2.633, 23.273], [6.902, 0.786, 14.879], [6.577, 2.632, 24.802], [5.05, 3.25, 19.141], [0.653, 8.159, 19.099], [10.317, 4.594, 18.899], [5.43, 0.881, 24.374], [10.683, 4.381, 24.38], [0.939, 2.611, 18.303], [11.003, 2.066, 20.238], [1.653, 7.881, 22.987], [6.904, 7.883, 22.99], [3.893, 4.188, 20.458], [5.431, 4.381, 24.374], [6.578, 6.131, 24.802], [5.867, 8.399, 19.913], [7.346, 9.54, 19.106], [2.288, 4.255, 19.223], [8.018, 2.633, 23.28], [4.136, 2.63, 24.744], [4.138, 6.133, 24.745], [1.331, 6.13, 24.8], [10.683, 7.881, 24.379], [0.906, 6.28, 17.3], [9.841, 8.279, 20.646], [4.18, 7.877, 22.789], [6.76, 9.833, 17.206], [8.246, 9.638, 21.14], [9.428, 4.38, 22.797], [8.018, 6.132, 23.282], [6.578, 9.634, 24.801], [2.142, 0.761, 20.62], [7.158, 1.042, 19.62], [4.245, 6.612, 17.435], [10.139, 5.173, 17.18], [5.205, 3.648, 15.314], [7.235, 1.382, 13.337], [0.521, 0.891, 17.211], [1.916, 9.298, 17.059], [1.422, 7.474, 14.487], [1.766, 3.781, 15.875], [2.587, 2.733, 16.716], [10.772, 9.458, 17.715], [8.703, 5.75, 16.804], [7.627, 4.438, 19.252], [2.172, 0.777, 14.507], [5.92, 6.866, 17.65], [2.993, 2.535, 21.21], [1.781, 2.846, 12.816], [9.369, 10.126, 18.931], [7.447, 2.613, 18.803], [4.54, 0.88, 16.488], [9.854, 8.787, 16.645], [8.346, 7.75, 19.244], [2.665, 6.507, 14.56], [2.285, 4.916, 15.049], [6.536, 7.596, 12.82], [5.931, 10.4, 15.834]]}, "run_times": ["melt and quench of 2 cells with the learned potential PET-MAD, 64 runs (169 atoms): 3,076 to 5,686 s each on 4 vCPUs (AMD EPYC, Intel Xeon).", "r²SCAN relaxation, 127 runs (169 atoms): 107 to 1,197 s each on 16 vCPUs (AMD EPYC, Intel Xeon).", "HSE06 single point, 4 runs (169 atoms): 589 to 665 s each on 16 vCPUs (AMD EPYC)."]}